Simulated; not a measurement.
{"formula": "Ba4PtAg2", "space_group": "C2/m", "property": "plasma frequency and Fermi velocity", "method": {"name": "r²SCAN", "program": "The DFT code and BoltzTraP2 26.3.1", "known_error": "In our tests on 28 metals, its plasma frequencies missed the measured ones by 13% in the median and were mostly too high, most of all in the magnets Fe and FeSn, at 1.7 and 2.6 times the measured."}, "notes": ["BoltzTraP2 interpolated the bands from 552 irreducible k-points. The sums over the Fermi surface are at 300 K, without spin–orbit coupling. The plasma frequency is Drude's, unscreened. All electrons are taken to have one mean free path λ, which isn't calculated. Correlations that make electrons heavier are left out."], "values": {"plasma_frequency_eV": 2.3, "rms_fermi_velocity_1e5_m_per_s": 3.74, "resistivity_times_mean_free_path_1e-16_ohm_m2": 37.8, "lowest_plasma_frequency_eV": 1.93, "highest_plasma_frequency_eV": 2.59, "resistivity_times_mean_free_path_along_best_axis_1e-16_ohm_m2": 30.3, "resistivity_times_mean_free_path_along_worst_axis_1e-16_ohm_m2": 51.1}, "structure": {"cell": {"a": 16.989, "b": 4.776, "c": 7.061, "beta": 102.16}, "sites": [["Ba", "4i", 0.1518, 0, 0.8142], ["Ba", "4i", 0.4183, 0, 0.7361], ["Pt", "2a", 0, 0, 0], ["Ag", "4i", 0.2391, 0, 0.3843]], "relaxed_in": "r²SCAN", "starting_structure": "a calculated one from the Alexandria database"}, "ground_state": {"method": "r²SCAN", "program": "dft", "energy_above_hull_meV_per_atom": 26, "magnetic_order": "none"}, "notes_on_the_results": {"notes": ["The plasma frequency is 2.59 eV along b, 2.32 at 12° from c and 1.93 at 12° from the normal to the bc plane, with a root mean square of 2.30. On their own k-mesh, these sums have 0.58 states per eV and atom at the Fermi level.", "The resistivity times λ is 30.3 × 10⁻¹⁶ Ω m² along b, 37.3 at 14° from c and 51.1 at 14° from the normal to the bc plane, with a harmonic mean of 37.8."]}, "run_times": {"this_property": ["r²SCAN single point with band energies, 5 runs (7 atoms, 196 k-points): from 8 s (bands at 80 k-points) to 21 s (bands at 320 k-points) on 16 vCPUs (AMD EPYC), summing to 82 s.", "BoltzTraP2, band interpolation and Boltzmann transport, 3 runs (7 atoms, 4 bands): from 2 s (80 irreducible k-points) to 3 s (552 irreducible k-points) on 4 vCPUs (AMD EPYC), summing to 7 s.", "Together these used 22 vCPU-minutes."]}}